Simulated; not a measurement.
{"formula": "InSb", "space_group": "F-43m", "property": "vacancy", "of": {"defect": "Sb vacancy", "charge": 0}, "method": {"name": "r²SCAN+rVV10 supercell, relaxed in a fixed cell", "program": "dft", "known_error": "In 25 pure metals the vacancy's energy was 0.3 eV from the measured one on average and up to 1.1 eV off, and five vacancies other than O's in compounds with a gap were 0.2 to 1.1 eV too low; no alloy or metallic compound was checked, and of magnetic compounds only two oxides, whose O vacancies were 0.3 and 0.9 eV too high."}, "notes": ["It is in a supercell of 64 atoms that repeats every 13.0 Å.", "In the compound the chemical potential of Sb is at most its element's, and wherever it is lower, the vacancy costs less by as much.", "Only the neutral defect was calculated, though in a crystal with a gap a charged one may cost less.", "The values leave out spin–orbit coupling.", "The remaining notes are on the crystal's structure and ground state.", "With spin–orbit coupling a gap in r²SCAN+rVV10 is usually too narrow, so it needn't be nearer the real one than the gap without."], "caution": "Some of these results are doubtful; see the notes after them.", "structure": {"cell": {"a": 6.522}, "sites": [["In", "4a", 0, 0, 0], ["Sb", "4c", 0.25, 0.25, 0.25]], "relaxed_in": "r²SCAN+rVV10", "starting_structure": "a measured one from the Crystallography Open Database"}, "values": {"formation_energy_with_its_atom_put_in_its_element_eV": 2.91, "the_same_with_no_atom_moved_eV": 3.14, "element_as": "rhombohedral Sb (space group R-3m)", "change_of_net_moment_muB": null}, "ground_state": {"method": "r²SCAN+rVV10", "program": "dft", "energy_above_hull_meV_per_atom": 0, "magnetic_order": "none"}, "notes_on_the_results": {"notes": ["Relaxing moves the nearest atoms: 4 In by 0.51 Å inwards on average.", "The crystal's gap in r²SCAN+rVV10 is 0.11 eV, and the vacancy leaves 1.0 electrons in it, about 0.1 eV above the valence band.", "A learned potential (PET-OMat) gave DFT its first guess, and found no other low minimum by pushing the atoms around this vacancy. From the undistorted crystal, DFT reached the same energy.", "The net moment changed by 0.73 μB, which can't be trusted, since so small a cell shares the vacancy's electrons or holes between the two spins.", "The remaining notes are on the crystal's structure and ground state.", "In r²SCAN+rVV10, a gap as narrow as this crystal's is often half the real one, or less."]}, "run_times": {"this_property": ["The learned potential PET-OMat, relaxations of a supercell with a vacancy (63 atoms, 1 defect position): 34 s on 16 vCPUs (AMD EPYC).", "r²SCAN+rVV10 relaxation in a fixed cell, 5 runs (4 k-points): from 98 s (64 atoms, 4 steps) to 4.1 min (63 atoms, spin-polarised, 2 steps) on 16 vCPUs, summing to 14 min.", "r²SCAN+rVV10 single point, 6 runs (63 atoms, spin-polarised): from 61 s (4 k-points) to 4.8 min (3×3×3 k-mesh) on 16 vCPUs, summing to 12 min.", "r²SCAN+rVV10 single point, 2 runs (2 atoms): 4 s (128 k-points) and 4 s (864 k-points) on 4 vCPUs.", "Together these used 7.0 vCPU-hours.", "Its runs, timed or not, include those on the perfect crystal, but not any shared ones behind its element's energy."]}}